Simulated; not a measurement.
{"material": "A free film of monoclinic (P2₁/c) Hf0.5Zr0.5O2 with (111) faces, 5 layers of cations thick, at its crystal's own lattice, with 4 × (H2O taken up) on each face of the cell", "series": ["A free film of monoclinic (P2₁/c) Hf0.5Zr0.5O2 with (111) faces, 5 layers of cations thick, at its crystal's own lattice, with both faces ended alike. What changes is the ending.", "A free film of a compound in the phase monoclinic (P2₁/c) with (111) faces, 5 layers of cations thick, at its crystal's own lattice, with 4 × (H2O taken up) on each face of the cell. What changes is the compound.", "A free film of Hf0.5Zr0.5O2 with faces that come from the fluorite cube's {111}, 5 layers of cations thick, at its crystal's own lattice, with 4 × (H2O taken up) on each face of the cell. What changes is the phase and its face.", "A free film of monoclinic (P2₁/c) Hf0.5Zr0.5O2 with (111) faces, 5 layers of cations thick, at its crystal's own lattice, with n × (H2O taken up) on each face of the cell. What changes is the number n.", "A free film of monoclinic (P2₁/c) Hf0.5Zr0.5O2 with (111) faces, at its crystal's own lattice, with 4 × (H2O taken up) on each face of the cell. What changes is the thickness."], "method": "Plane-wave PAW DFT in VASP 6.6.1, with static nuclei and a 600 eV cutoff, on a neutral periodic film of Zr10Hf10O48H16 with 14 Å of vacuum and a dipole correction. It was cut from the crystal's r²SCAN+rVV10 structure (indexed on a cell of 5.107, 5.209 and 5.268 Å at 90.0°, 99.2° and 90.0°), with a face of 7.295 × 7.409 Å at 115.0°. Hf and Zr fill alternate planes, which cross the film. Energies are on a 1×2 k-mesh that is shifted off Γ. Levels are on a 2×2 one with Γ, which can miss a band's edge, and so are HSE06's energies, as differences from r²SCAN+rVV10's. One-shot HSE06 is HSE06's energy and levels on r²SCAN+rVV10's orbitals, without self-consistency. There is no vibrational energy, substrate or electrode. The learned potential PET-MAD, with an electrostatic term of ours, relaxed 1446 arrangements of a face on 1 cut of the crystal, with the inside held, and then 48 whole films. It also relaxed 1 start made from the forms that like films take at another thickness or strain, in a smaller cell or in a like compound, or from its own with Hf and Zr exchanged. With steps from PET-MAD, r²SCAN+rVV10 relaxed 4 structures, and this is the lowest that keeps the phase. The others ended +0.06, +0.06 and +0.12 eV from it. No larger cell was searched, and no other phase unless this film or a like one fell into it. Every atom was free, with no symmetry. The other functionals' values are single points on that structure and on its crystal's. By our own marks, a film keeps its phase if at most a twentieth of its middle layers' bonds break, as few are new, and as vectors they lie within 0.42 Å of the crystal's on average. A bond that moves by over 1.2 Å counts as broken.", "known_errors": ["r²SCAN+rVV10's adsorption energies of water, with no vibrations, against 10 heats measured on oxides' powders: 39% off on average (our mark is 25%), and 10 are too large in size; the changes between them are 59% off (mark 50%), and 26 of 33 go the right way. This missed our marks.", "r²SCAN+rVV10's adsorption energies of water and ammonia, with no vibrations, against 6 from thermal desorption off single faces of TiO2 and MgO: 24% off on average (our mark is 25%), and 5 are too large in size; the changes between them are 40% off (mark 50%), and 6 of 6 go the right way. This met our marks.", "r²SCAN+rVV10's surface energies with water, against 7 measured on powders: 62% off on average (our mark is 25%), and 0 are too large in size; the changes between them are 92% off (mark 50%), and 13 of 17 go the right way. This missed our marks.", "The crystals' ionisation energies in HSE06, one-shot or self-consistent, against 9 from photoemission on oxides and GaN: 7% off on average (our mark is 10%), and 3 are too large in size; the changes between them are 71% off (mark 50%), and 24 of 27 go the right way. This missed our marks.", "A search with twice the effort, from another seed, found a lower form, by over 0.02 J/m², in 3 of 34 films with an ending or moved ions that keep their phase. The largest gain was 0.09 J/m², or 8% of their mean surface energy.", "The records give the forms so found, but a film with no such start may have missed as much.", "With hydrogen on the faces, the levels depend on which of several nearly tied arrangements is lowest. In 33 of our first 94 watered films with several forms, those within 0.1 eV of each other differed by over 0.5 eV in the vacuum's step, and by up to 1.9 eV, or 30% of an ionisation energy.", "In PBEsol, Quantum ESPRESSO's energies for each area differ from VASP's by 1.1% on average, in 82 of our bare films.", "On average over the 306 of our bare Hf0.5Zr0.5O2 films that had both, one-shot HSE06 differs from self-consistent HSE06 by 0.2% in the energy for each area, +0.05 eV (+0.6%) in the ionisation energy and +0.13 eV (+2.4%) in the gap."], "thickness_at_the_crystal's_density_nm": 1.41, "r²SCAN+rVV10_phase": "Of the 56 bonds that its middle has as cut, it has broken 0, and it has made 0 new. As vectors they lie 0.04 Å from the crystal's. The coordination there is 6.7. So it keeps its phase.", "energies": {"about": "The film's energy over that of its crystal and the gases, for the area of its two faces, so it's their mean. The cell takes up 8 H2O, as free molecules at 0 K.", "surface_energy_J_per_m2": {"r²SCAN+rVV10": -0.161, "r²SCAN": -0.193, "PBEsol": -0.235, "LDA": -0.524, "one-shot HSE06": -0.068}, "the_compound's_usual_phase": "monoclinic (P2₁/c)", "the_film's_energy_over_that_phase's_crystal_and_the_gases_meV_per_cation": {"r²SCAN+rVV10": -49.1, "r²SCAN": -58.9, "PBEsol": -71.9, "LDA": -160.3, "one-shot HSE06": -20.7}, "coverage": "8.17 × (H2O taken up) per nm²", "energy_of_the_change_from_the_bare_film_eV": {"for": "each (H2O taken up)", "r²SCAN+rVV10": -1.379, "r²SCAN": -1.225, "PBEsol": -1.204, "LDA": -1.607, "one-shot HSE06": -1.041, "methods_agree_on_the_sign": "yes"}}, "r²SCAN+rVV10_stress": {"about": "The film's stress beyond its crystal's, as the mean of its two faces. It's positive where a face would shrink, and x is along the cell's first axis.", "surface_stress_N_per_m": {"xx": 1.23, "yy": -0.61, "xy": -0.34}}, "levels_eV": {"the_top's_vacuum_over_the_bottom's": {"r²SCAN+rVV10": -0.12, "r²SCAN": -0.12, "PBEsol": -0.11, "LDA": -0.11}, "about_the_edges": "Against the vacuum beside each face. The film's own edges are its last filled and first empty levels, wherever in the film they lie. The crystal's edges are those of the bulk, placed by the mean potential at the middle layers' cations, so they leave out surface states and confinement.", "the_film's_own_edges": {"r²SCAN+rVV10": {"top": {"ionisation_energy": 6.3, "electron_affinity": 1.9}, "bottom": {"ionisation_energy": 6.42, "electron_affinity": 2.02}, "gap": 4.41}, "one-shot HSE06": {"top": {"ionisation_energy": 7.04, "electron_affinity": 1.45}, "bottom": {"ionisation_energy": 7.15, "electron_affinity": 1.56}, "gap": 5.59}}, "the_crystal's_edges": {"r²SCAN+rVV10": {"top": {"ionisation_energy": 6.29, "electron_affinity": 2.03}, "bottom": {"ionisation_energy": 6.41, "electron_affinity": 2.14}, "gap": 4.27}, "one-shot HSE06": {"top": {"ionisation_energy": 7.03, "electron_affinity": 1.58}, "bottom": {"ionisation_energy": 7.14, "electron_affinity": 1.7}, "gap": 5.45}}, "change_in_the_crystal's_ionisation_energy_from_the_bare_film_as_the_faces'_mean": {"r²SCAN+rVV10": -0.93, "one-shot HSE06": -0.93, "methods_agree_on_the_sign": "yes"}}, "r²SCAN+rVV10_structure": {"about": "Coordinations are Hoppe's effective ones, with their weighted bond lengths. An anion's charge is Bader's, with its hydrogens'. A face's anions are those down to 1.2 Å under its outer layer of cations.", "space_group_within_0.05_A": "P1", "its_cut_leaves_two_like_faces": true, "the_crystal": {"coordination": 6.7, "bond_A": 2.134, "bader_charge_e": 2.66, "anions": ["4 O on 3 cations at 2.09 Å, -1.31 e", "4 O on 4 cations at 2.20 Å, -1.36 e"]}, "layers_of_cations_from_the_top": {"coordination": [6.7, 6.7, 6.7, 6.7, 6.7], "bond_A": [2.137, 2.131, 2.133, 2.131, 2.136], "bader_charge_e": [2.67, 2.66, 2.66, 2.66, 2.67]}, "spacings_between_them_A": [2.832, 2.829, 2.83, 2.83], "their_changes_from_the_crystal's_percent": [0.3, 0.2, 0.2, 0.2], "each_face's_anions_and_any_foreign_ones_inside": {"top": ["4 O on 3 cations at 2.11 Å, -1.31 e", "2 O on 4 cations at 2.18 Å, -1.35 e", "2 OH on 1 cation at 2.13 Å, -0.70 e", "2 OH on 2 cations at 2.15 Å, -0.69 e", "2 OH2 on 1 cation at 2.36 Å, +0.01 e"], "bottom": ["4 O on 3 cations at 2.11 Å, -1.31 e", "2 O on 4 cations at 2.18 Å, -1.35 e", "2 OH on 1 cation at 2.11 Å, -0.69 e", "2 OH on 2 cations at 2.15 Å, -0.69 e", "2 OH2 on 1 cation at 2.41 Å, +0.01 e"]}, "cell_A": [[7.295, 0.0, 0.0], [-3.13, 6.715, 0.0], [0.0, 0.0, 30.4]], "fractional_positions": {"H": "0.9955 0.1286 0.7698; 0.7814 0.4312 0.7676; 0.8688 0.9008 0.7675; 0.2657 0.7388 0.7624; 0.0413 0.7178 0.7606; 0.5353 0.6109 0.7534; 0.4335 0.2784 0.7489; 0.5044 0.8664 0.7275; 0.0613 0.2930 0.2734; 0.1135 0.8582 0.2562; 0.0338 0.5443 0.2481; 0.5266 0.4447 0.2403; 0.3021 0.4208 0.2383; 0.7853 0.7398 0.2363; 0.5556 0.9967 0.2318; 0.6587 0.2262 0.2302", "O": "0.8597 0.0272 0.7647; 0.1838 0.8151 0.7584; 0.7703 0.5381 0.7514; 0.4263 0.6388 0.7414; 0.3192 0.2328 0.7292; 0.9913 0.3533 0.7140; 0.5357 0.9945 0.7112; 0.9421 0.8500 0.6974; 0.1826 0.6830 0.6698; 0.5731 0.5123 0.6646; 0.1341 0.1737 0.6570; 0.7687 0.2675 0.6480; 0.6994 0.9061 0.6325; 0.3464 0.0082 0.6248; 0.8984 0.6524 0.6162; 0.2997 0.5049 0.6115; 0.5361 0.3347 0.5762; 0.9384 0.1770 0.5702; 0.4845 0.8242 0.5634; 0.1460 0.9316 0.5542; 0.0584 0.5623 0.5396; 0.7130 0.6682 0.5323; 0.2615 0.3201 0.5233; 0.6620 0.1619 0.5176; 0.8996 0.9944 0.4834; 0.2999 0.8309 0.4769; 0.8472 0.4832 0.4699; 0.5080 0.5892 0.4620; 0.4207 0.2200 0.4473; 0.0752 0.3266 0.4386; 0.6230 0.9734 0.4298; 0.0258 0.8219 0.4249; 0.2627 0.6518 0.3898; 0.6632 0.5000 0.3844; 0.2139 0.1434 0.3771; 0.8662 0.2451 0.3688; 0.7979 0.8847 0.3530; 0.4271 0.9792 0.3450; 0.9875 0.6369 0.3361; 0.3792 0.4726 0.3313; 0.6205 0.3059 0.3034; 0.0275 0.1601 0.2883; 0.5680 0.7978 0.2879; 0.2389 0.9134 0.2727; 0.1412 0.5159 0.2608; 0.8079 0.6384 0.2522; 0.3855 0.3454 0.2414; 0.6854 0.1104 0.2348", "Hf": "0.2483 0.9798 0.6899; 0.8321 0.0687 0.6880; 0.6228 0.6443 0.6000; 0.1840 0.7163 0.5957; 0.9835 0.3048 0.5054; 0.5484 0.3773 0.5034; 0.3456 0.9616 0.4131; 0.9103 0.0358 0.4102; 0.7072 0.6199 0.3180; 0.2753 0.6909 0.3162", "Zr": "0.2863 0.4643 0.6859; 0.8544 0.5343 0.6838; 0.6515 0.1177 0.5911; 0.2157 0.1920 0.5882; 0.0137 0.7765 0.4979; 0.5774 0.8481 0.4959; 0.3779 0.4371 0.4057; 0.9381 0.5074 0.4013; 0.7311 0.0844 0.3126; 0.3129 0.1730 0.3112"}}, "run_times": ["a crystal's r²SCAN+rVV10 relaxation in VASP, with steps from PET-MAD (12 atoms): 255 s on 16 vCPUs (AMD EPYC).", "a search of the faces with the learned potential PET-MAD, 5 runs (60 to 84 atoms): 207 to 1,625 s each on 16 vCPUs (AMD EPYC, Intel Xeon).", "a film's r²SCAN+rVV10 relaxation in VASP, with steps from PET-MAD, 5 runs (60 to 84 atoms): 554 to 1,572 s each on 16 vCPUs (AMD EPYC, Intel Xeon).", "relaxations with the learned potential PET-MAD, 4 runs (60 to 84 atoms): 35 to 81 s each on 8 vCPUs (AMD EPYC, Intel Xeon).", "a film's single points in VASP, in r²SCAN+rVV10, r²SCAN, PBEsol and the LDA, with Bader's charges by critic2, 2 runs (60 to 84 atoms): 1,154 to 1,301 s each on 16 vCPUs (Intel Xeon).", "a film's one-shot HSE06 single point in VASP, after one in r²SCAN+rVV10 (84 atoms): 1,222 s on 32 vCPUs (AMD EPYC).", "a crystal's single points in VASP, in r²SCAN+rVV10, r²SCAN, PBEsol and the LDA, with Bader's charges by critic2 (12 atoms): 268 s on 8 vCPUs (AMD EPYC).", "a crystal's one-shot HSE06 single point in VASP, after one in r²SCAN+rVV10, 2 runs (12 atoms): 210 to 264 s each on 8 vCPUs (AMD EPYC).", "a crystal's single points in VASP, in r²SCAN+rVV10, r²SCAN, PBEsol and the LDA, with Bader's charges by critic2 (12 atoms): 322 s on 16 vCPUs (AMD EPYC).", "a film's one-shot HSE06 single point in VASP, after one in r²SCAN+rVV10 (60 atoms): 1,545 s on 16 vCPUs (AMD EPYC).", "a molecule's r²SCAN+rVV10 relaxation in VASP, and its single points in the other functionals (3 atoms): 457 s on 16 vCPUs (AMD EPYC)."]}